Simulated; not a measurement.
{"formula": "Yb2ZnOsO6", "space_group": "C2/m", "property": "relaxed structure and formation energy", "method": {"name": "r²SCAN", "program": "our DFT code", "known_error": "On oxides and halides in our tests, it missed measured formation enthalpies by 0.07 eV per atom and volumes by 1% on average. Its competing phases and elements may have used any of our builds. Put on one zero, their energies agreed within 0.13 meV per atom in nine of ten, but about one magnetic run in fifty ended in another state."}, "notes": ["A learned potential took the relaxation's first steps, and DFT finished it. No distortion of lower symmetry was looked for, except any that an order of spins or orbitals brings, so the crystal may be unstable against one.", "The values with spin–orbit coupling rest on a further run, with no atom moved and the spins started along c. All the others leave it out. In our tests on six compounds, our DFT code and VASP differed by 0.01 eV per atom on average in the coupling's effect on the formation energy.", "The hull is built from a list of measured and predicted phases of these elements, in the same method. Most of those were relaxed by a learned potential and then loosely by DFT, which in a few left the potential's cell as it was.", "In our tests the cohesive energies of 22 transition metals missed by 0.4 eV per atom on average, and a compound carries its elements' errors in proportion.", "A label such as O1 counts that element's sites, in the structure's order.", "The formation energy is relative to fcc Yb, hcp Zn, hcp Os and O₂ molecules.", "Our list of phases has no other structure of this formula, so none was compared.", "r²SCAN binds trivalent Yb too weakly, by about 0.6 eV for each Yb atom beyond its usual error, and divalent YbCl₂ by 0.4, in our tests against measurement. It also puts Yb's filled 4f levels too high, which narrows the gap of a compound of divalent Yb or closes it.", "The magnetic orders were compared without spin–orbit coupling, which is strong on Os, and can change which is lowest.", "r²SCAN can give a metal moments that are too large, or that the real one lacks, and can choose the wrong order."], "caution": "Some of these results are doubtful; see the notes after them.", "structure": {"cell": {"a": 9.558, "b": 5.425, "c": 5.461, "beta": 124.24}, "sites": [["Yb", "4i", 0.249, 0, 0.7216], ["Zn", "2a", 0, 0, 0], ["Os", "2d", 0, 0.5, 0.5], ["O", "4i", 0.2646, 0, 0.1465], ["O", "8j", 0.0687, 0.2521, 0.3244]], "relaxed_in": "r²SCAN", "before_relaxation": {"source": "a calculated one from the Alexandria database", "space_group": "C2/m", "cell": {"a": 9.448, "b": 5.456, "c": 5.505, "beta": 124.53}, "sites": [["Yb", "4i", 0.2487, 0, 0.7245], ["Zn", "2a", 0, 0, 0], ["Os", "2d", 0, 0.5, 0.5], ["O", "4i", 0.2657, 0, 0.1564], ["O", "8j", 0.063, 0.2538, 0.3229]]}}, "values": {"formation_energy_eV_per_atom": -2.324, "energy_above_hull_meV_per_atom": 81, "cohesive_energy_eV_per_atom": 5.39, "band_gap_eV": 0.0, "states_at_fermi_level_per_eV_per_atom": 0.97, "unenhanced_sommerfeld_coefficient_mJ_per_K2_per_mol_of_atoms": 2.28, "density_g_per_cm3": 9.9, "volume_Å3_per_atom": 11.7, "magnetic_order": "antiferromagnetic", "kind_of_order_is_decided_in_this_method": true, "net_moment_μB_per_formula_unit": 0.0, "formation_energy_with_spin_orbit_eV_per_atom": -2.338, "band_gap_with_spin_orbit_eV": 0.0, "states_at_fermi_level_with_spin_orbit_per_eV_per_atom": 1.0, "dimensions_of_bonding": 3, "is_polar": false, "nearest_neighbours_Å": {"Os–O": 1.97, "Zn–O": 2.03, "Yb–O": 2.24}, "neighbours": {"Yb": "7 O (5 at 2.24 to 2.32 and 2 at 2.83 Å) [5 more O at 3.21 to 3.27 Å]", "Zn": "6 O (4 at 2.03 and 2 at 2.18 Å) [ZnO₆ octahedron, angles 85 to 95°]", "Os": "6 O (4 at 1.97 and 2 at 1.98 Å) [OsO₆ octahedron, angles 86 to 94°]", "O1": "1 Os at 1.98 Å, 1 Zn at 2.18 Å and 3 Yb (1 at 2.24 and 2 at 2.83 Å)", "O2": "1 Os at 1.97 Å, 1 Zn at 2.03 Å (Os–O–Zn 148°) and 2 Yb at 2.31 and 2.32 Å"}, "shortest_distances_of_other_pairs_Å": {"Yb–Os": 3.24, "Yb–Zn": 3.26, "Yb–Yb": 3.64, "Zn–Os": 3.85}, "lowest_mixture_of_other_formulas": [{"formula": "Yb3OsO7", "space_group": "Cmcm", "share_of_atoms": 0.629, "formation_energy_eV_per_atom": -2.756, "structure_is_by_analogy": true}, {"formula": "ZnO", "space_group": "P6_3mc", "share_of_atoms": 0.2, "formation_energy_eV_per_atom": -1.636, "structure_is_from": "the Materials Project"}, {"formula": "Yb2Os2O7", "space_group": "Fd-3m", "share_of_atoms": 0.157, "formation_energy_eV_per_atom": -2.193, "structure_is_by_analogy": true}, {"formula": "Os", "share_of_atoms": 0.014}], "energy_above_that_mixture_meV_per_atom": 81}, "notes_on_the_results": {"notes": ["The states at the Fermi level are averaged over about 0.1 eV. Its bands overlap so little that this average may be what gives it most of them, so they and the Sommerfeld coefficient are only rough.", "Through its 7 O, Yb shares edges with 4 Yb, 3 Zn and 3 Os, and corners with 2 Yb, 1 Zn and 1 Os. Through its 6 O, Zn shares edges with 6 Yb, and corners with 2 Yb and 6 Os. Through its 6 O, Os shares edges with 6 Yb, and corners with 2 Yb and 6 Zn.", "In its magnetic order, a distortion strains the crystal by up to 0.3% and shifts atoms by up to 0.01 Å, which is averaged out in the structure that is given. Before that averaging, Yb has 7 O (5 at 2.24 to 2.33 and 2 at 2.81 to 2.85 Å).", "Any gap is under 0.05 eV, as the valence and conduction bands touch or nearly do.", "With an open 4f shell on Yb, the crystal may really have a gap: in our tests r²SCAN left none in NaYbS₂, to which HSE06 gave 2.2 eV."]}, "run_times": {"relaxation_and_ground_state": ["The learned potential PET-MAD, first guess at the structure, which DFT may not use (10 atoms): 13 s on 4 vCPUs (AMD EPYC).", "Our DFT code, r²SCAN single point, 6 runs (10 atoms): from 9 s (72 k-points, spin-polarised) to 25 s (6×6×6 k-mesh, spin-polarised, light settings) on 4 vCPUs (AMD EPYC), summing to 92 s.", "Our DFT code, r²SCAN single point, 15 runs (spin-polarised): from 6 s (20 atoms, 108 k-points, light settings) to 65 s (20 atoms, 432 k-points) on 16 vCPUs, summing to 5.1 min.", "Our DFT code, r²SCAN relaxation, 2 runs (spin-polarised, 7 steps): 28 s (10 atoms, 7×7×7 k-mesh) and 2.8 min (20 atoms, 432 k-points) on 16 vCPUs (Intel Xeon).", "Our DFT code, r²SCAN single point with band energies (20 atoms, 432 k-points, bands at 436 k-points, spin-polarised): 2.5 min on 16 vCPUs (Intel Xeon).", "Our DFT code, r²SCAN single point with density of states (20 atoms, 96 k-points, 768-point k-mesh for the density of states, spin-polarised): 56 s on 16 vCPUs (Intel Xeon).", "Our DFT code, r²SCAN+SOC single point with density of states (20 atoms, 96 k-points, 768-point k-mesh for the density of states): 4.7 min on 16 vCPUs (Intel Xeon).", "Together these used 4.5 vCPU-hours."]}}